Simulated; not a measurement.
{"formula": "YAl3(BO3)4", "space_group": "R32", "property": "surface energy and band edges", "of": {"face": "(1 0 -1 1)", "terminations": ["O, with O at 0.11 Å and Al at 0.50 Å beneath it as cut", "O, with O at 0.70 Å and B at 0.88 Å beneath it as cut"]}, "method": {"name": "r²SCAN on a slab, with HSE06 for the band edges that are marked so", "program": "dft", "known_error": "In our tests on ten faces, ionisation energies were on average 0.4 eV off in HSE06 and 0.8 in r²SCAN, and up to 1.1 and 1.7 too low (MgO), and seven faces' affinities 0.3 and 0.4 eV off on average, and up to 0.9 and 1.2; the surface energy is untested."}, "notes": ["The band edges are the crystal's own, and leave out the face's states in the gap, which either side may hold.", "The cut breaks 9.0 Al–O (1.86 to 1.93 Å) and 3.0 Y–O (2.32 Å) bonds per nm², for the two new faces together.", "The slab's two sides differ, so its energy and stress are their means, and any pair of numbers is in the order of the terminations.", "The slab is bare and stoichiometric. A learned potential (PET-OMat) chose its cut and starting positions, from which r²SCAN relaxed it, with its middle held. A reconstruction may have been missed.", "The remaining notes are on the crystal's structure and ground state.", "The gap in r²SCAN is typically 20 to 30% too narrow, by our tests."], "caution": "Some of these results are doubtful; see the notes after them.", "structure": {"cell": {"a": 9.286, "c": 7.225}, "sites": [["Y", "3a", 0, 0, 0], ["Al", "9d", 0.4442, 0, 0], ["B", "3b", 0, 0, 0.5], ["B", "9e", 0.557, 0, 0.5], ["O", "9e", 0.1488, 0, 0.5], ["O", "9e", 0.4087, 0, 0.5], ["O", "18f", 0.0331, 0.816, 0.1881]], "relaxed_in": "r²SCAN", "starting_structure": "a calculated one from the Materials Project", "slab": {"atoms": 60, "thickness_A": 16.1, "surface_cell": {"a": 5.88, "b": 5.88, "gamma": 104.4}}}, "values": {"mean_surface_energy_J_per_m2": 1.01, "ionisation_energy_eV": [8.01, 7.71], "electron_affinity_eV": [1.92, 1.61], "ionisation_energy_hse06_eV": [8.91, 8.6], "electron_affinity_hse06_eV": [1.54, 1.23], "filled_surface_states_above_valence_top_eV": 1.04, "mean_tensile_surface_stress_averaged_over_directions_N_per_m": 3.1, "outer_atoms_move_out_from_slab_middle_A": [{"O": -0.08}, {"O": -0.02}]}, "ground_state": {"method": "r²SCAN", "program": "dft", "energy_above_hull_meV_per_atom": 0, "magnetic_order": "none"}, "notes_on_the_results": {"notes": ["The gap is wider than any in our tests, so the band edges may be off by more than in those."]}, "run_times": {"this_property": ["The learned potential PET-OMat, first guess at the structure, which DFT may not use (20 atoms): 11 s on 4 vCPUs (AMD EPYC).", "The learned potential PET-OMat, screening and relaxations of candidate slabs, 4 runs: from 2.3 min (at most 128 atoms, 1 face) to 12 min (at most 128 atoms, 12 faces) on 16 vCPUs (AMD EPYC), summing to 26 min.", "r²SCAN single point, 16 runs (cell with vacuum): from 12 s (40 atoms, 9 k-points) to 1.8 min (160 atoms, 8 k-points) on 16 vCPUs (AMD EPYC), summing to 12 min.", "r²SCAN single point, 3 runs (20 atoms): from 15 s (80 k-points) to 24 s (96 k-points) on 4 vCPUs (AMD EPYC), summing to 63 s.", "r²SCAN relaxation in a fixed cell, 8 runs (cell with vacuum): from 17 s (40 atoms, 9 k-points, 5 steps) to 2.3 min (160 atoms, 6 k-points, 6 steps) on 16 vCPUs (AMD EPYC), summing to 8.2 min.", "r²SCAN single point with band energies, 4 runs (cell with vacuum): from 49 s (60 atoms, 16 k-points, bands at 38 k-points) to 3.2 min (160 atoms, 8 k-points, bands at 22 k-points) on 16 vCPUs (AMD EPYC), summing to 9.8 min.", "r²SCAN single point with band energies, 2 runs (20 atoms, bands at 1 k-point): 8 s (28 k-points) and 9 s (54 k-points) on 4 vCPUs (AMD EPYC).", "HSE06 single point with band energies (20 atoms, 28 k-points, bands at 4 k-points): 20 s on 16 vCPUs (AMD EPYC).", "HSE06 single point, 4 runs (cell with vacuum): from 5.7 min (40 atoms, 9 k-points) to 21 min (80 atoms, 6 k-points) on 16 vCPUs (AMD EPYC), summing to 56 min.", "Together these used 30 vCPU-hours.", "These runs were for 4 cuts of its faces together."]}}